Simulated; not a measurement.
{"property": "XPS core-level shifts at a defect", "host": "wurtzite AlN", "formula": "AlN", "space_group": "P6_3mc", "defect": "a vacancy of Al next to an interstitial H", "symbol": "v_Al–H_i(-2)", "charge": -2, "series": ["Core-level shifts of the host's atoms around an interstitial guest next to a vacancy of Al in wurtzite AlN"], "method": "Every value is calculated by DFT, and not measured, in the plane-wave PAW program VASP 6.6.1. The cell has 160 sites, on a lattice from r²SCAN in our DFT code, with one mean-value k-point, a cutoff of 410 eV and the PAW files Al_GW, H and N. The start is the lowest state of this charge in an earlier search of many sites, shapes and spins, in r²SCAN and HSE06. Its relaxation is in the meta-GGA r²SCAN, as a closed shell. That state's bonds, charges and core levels are used to choose at most three atoms, within 5.5 Å of the defect. On that structure, r²SCAN, the screened hybrid HSE06 and the GGA PBEsol give each one's binding energy as the difference of two total energies (ΔSCF), without and with a whole core hole. Its electron leaves the cell, the valence electrons relax, and the atoms and the other core electrons are held. The hole has no spin, and there is no spin–orbit coupling. Such an energy holds a constant of the PAW file, so only its shift is given, from a reference in the same supercell. Our own code aligns each cell with the perfect one by its far atoms' core levels, and takes out the potential of a charged defect's images, as Kumagai and Oba's point charges (Phys. Rev. B 89, 195205) in the crystal's calculated static permittivity. Bader charges are from critic2, with the smooth valence density summed in the whole density's basins, so they can differ from all-electron ones. The warm-ups start from neutral atoms' density, which in a charged cell draws a harmless warning from VASP's mixer (BRMIX).", "definitions": "A positive shift is to a higher binding energy. It's that between two peaks of one sample, with one Fermi level, in the limit of few defects. A defect that moves the Fermi level also moves all the peaks together, which isn't counted. A charged defect's own potential is counted, with no screening by free carriers or by a nearby defect of the other sign. The initial-state part is from the Kohn–Sham core level in the ground state, and the screening part is the rest, which is negative where the electrons screen the hole better than at the reference. The final state is the one that an SCF with a closed shell reached, and there are no satellites, widths or intensities. Few atoms lie beside a dilute defect, so a shift doesn't show that its peak could be seen. A small v is a vacancy.", "lab_check": "This method missed its lab check, whose mark was a mean miss of 25%. On 36 shifts of a host's atom with one or two known bonds changed, r²SCAN's mean miss was 0.63 eV, or 56% of the measured shifts' mean size (59% in HSE06 and 52% in PBEsol). Of the 34 that were measured at 0.3 eV or more, it gave 33 the right sign and 1 almost no shift, but it gave the smaller shift of Si–H in silicon the wrong sign. All are lines of O, C, Si, Ge or As, so no metal's line was checked, and none was measured at a lone defect in a bulk crystal. They are of the same bond at a surface, at an interface or in a film, where its strain, screening and charge differ. Our shift was too large in 13 of the 14 where our defect was charged (mostly O–H), and too small in 15 of the 22 where it was neutral. On 6 shifts between two forms of a guest, mostly in heavily doped or implanted samples, r²SCAN's mean miss was 2.55 eV (89%), with every sign right. Most of that miss is from two shifts in SiO₂ between forms of opposite charge, which it made about 2.5 times too large.", "known_error": "In our tests in r²SCAN, a cell about twice as large moved 35 shifts at 16 charged defects by a mean 0.02 eV (1.5% of their mean size) and at most 0.08, and 12 shifts at 6 neutral ones by a mean 0.04 eV (6%) and at most 0.15, at a deep defect in silicon. A cutoff of 600 eV with harder PAW files for the light elements moved 20 shifts by a mean 0.01 eV (0.7%). Like atoms' core levels in the perfect cells differ by up to 0.04 eV, and mostly by under 0.01, so a shift of under 0.1 eV means little. Searching 61 defects again, with three times the random moves, found a lower state at 7 of their 183 stable charges (4%).", "notes": ["H has no core level.", "In our tests on a few gas molecules, the frozen core of this PAW file for Al put two Al 2p shifts a mean 0.15 eV (12%) off all-electron ΔSCF's in PySCF."], "lines": [{"line": "N 1s", "atom": "N2", "which": "an N that is bonded to H, and is on or near a site of its own, 1.0 Å from the nearest part of the defect", "neighbours_in_r²SCAN": "1 H at 1.04 Å and 3 Al at 1.88 to 1.90 Å", "Bader_charge_in_r²SCAN_e": -2.1, "against": "the line of N in the perfect crystal", "shift_eV": {"r²SCAN": -0.1, "HSE06": -0.13, "PBEsol": -0.19}, "agreement_between_methods": "The three methods don't settle the sign, as at least one is within 0.1 eV of zero. They span 0.09 eV, or 64% of their mean size.", "parts_in_r²SCAN_eV": {"initial_state": -0.48, "screening": 0.38}, "alignment_and_images_included_in_r²SCAN_eV": -0.89, "reference_sites_in_r²SCAN": [{"neighbours": "4 Al at 1.89 to 1.90 Å", "Bader_charge_e": -2.4}]}, {"line": "N 1s", "atom": "N3", "which": "of the N at and around the defect, the one with the largest initial-state shift, which is on or near a site of its own, 2.1 Å from the nearest part of the defect", "neighbours_in_r²SCAN": "3 Al at 1.79 to 1.80 Å", "Bader_charge_in_r²SCAN_e": -2.32, "against": "the line of N in the perfect crystal", "shift_eV": {"r²SCAN": -2.55, "HSE06": -2.58, "PBEsol": -2.44}, "agreement_between_methods": "The three methods agree on the sign. They span 0.14 eV, or 6% of their mean size.", "parts_in_r²SCAN_eV": {"initial_state": -2.45, "screening": -0.1}, "alignment_and_images_included_in_r²SCAN_eV": -0.87, "reference_sites_in_r²SCAN": [{"neighbours": "4 Al at 1.89 to 1.90 Å", "Bader_charge_e": -2.4}]}, {"line": "Al 2p", "atom": "Al18", "which": "of the Al at and around the defect, the one with the largest initial-state shift, which is on or near a site of its own, 3.1 Å from the nearest part of the defect", "neighbours_in_r²SCAN": "4 N at 1.79 to 1.91 Å", "Bader_charge_in_r²SCAN_e": 2.4, "against": "the line of Al in the perfect crystal", "shift_eV": {"r²SCAN": -1.37, "HSE06": -1.37, "PBEsol": -1.32}, "agreement_between_methods": "The three methods agree on the sign. They span 0.05 eV, or 4% of their mean size.", "parts_in_r²SCAN_eV": {"initial_state": -1.36, "screening": -0.01}, "alignment_and_images_included_in_r²SCAN_eV": -0.85, "reference_sites_in_r²SCAN": [{"neighbours": "4 N at 1.89 to 1.90 Å", "Bader_charge_e": 2.4}]}], "structure_in_r²SCAN": {"shape": "One H lies between the sites, with 1 N at 1.04 Å. A 4-fold site of Al is empty, 0.93 Å from the H.", "largest_force_eV_per_Å": 0.03, "triplet_above_the_closed_shell_at_this_structure_and_k_point_eV": 4.57, "nearest_and_most_shifted_atoms": {"columns": "atom, x, y and z (Å from the defect's middle), Bader charge (e), and initial-state shift (eV; Al 2p and N 1s) from its own site in the perfect crystal, or for one of the defect's own atoms from its reference", "rows": ["H1 0.000 0.441 -0.148 +0.48 –", "N2 0.000 1.429 -0.469 -2.10 -0.48", "N3 -1.699 -1.408 -0.486 -2.32 -2.45", "N4 1.700 -1.409 -0.487 -2.33 -2.45", "N5 0.000 -0.418 2.365 -2.34 -2.24", "Al6 0.000 1.331 -2.364 +2.40 -0.71", "Al7 1.574 2.241 0.164 +2.40 -0.70", "Al8 -1.574 2.241 0.166 +2.40 -0.70", "N9 0.001 -0.446 -2.945 -2.40 -0.94", "Al10 0.000 1.347 2.667 +2.40 -1.22", "Al11 -1.549 -1.338 -2.281 +2.39 -1.31", "Al12 1.550 -1.339 -2.283 +2.39 -1.31", "Al13 -1.535 -1.324 2.617 +2.40 -1.25", "Al14 1.535 -1.324 2.617 +2.40 -1.25", "Al15 -1.546 -3.085 0.142 +2.40 -1.35", "Al16 1.546 -3.086 0.141 +2.40 -1.34", "Al17 3.084 -0.465 0.146 +2.40 -1.36", "Al18 -3.084 -0.464 0.146 +2.40 -1.36"]}, "primitive_cell_Å": ["3.1071 0.0000 0.0000", "-1.5536 2.6908 0.0000", "0.0000 0.0000 4.9789"], "supercell_matrix": [[-4, 0, 0], [1, -2, 2], [2, 5, 0]], "nearest_image_Å": 12.4}, "run_times": ["r²SCAN relaxation in VASP, with core levels and a triplet's single point (160 atoms): 643 s on 16 vCPUs (AMD EPYC).", "r²SCAN relaxation of the perfect cell in VASP, with core levels (160 atoms): 205 s on 16 vCPUs (AMD EPYC).", "r²SCAN single point in VASP, and its Bader charges in critic2, 2 runs (160 atoms): 245 to 326 s each on 16 vCPUs (AMD EPYC).", "r²SCAN single points without a core hole and with each, in VASP, from a semilocal warm-up, 3 runs (160 atoms): 252 to 537 s each on 16 vCPUs (AMD EPYC, Intel Xeon).", "HSE06 single point without a core hole, in VASP, from a semilocal warm-up, 2 runs (160 atoms): 472 to 627 s each on 16 vCPUs (Intel Xeon).", "HSE06 single point with a core hole, in VASP, from a semilocal warm-up, 5 runs (160 atoms): 383 to 722 s each on 16 vCPUs (AMD EPYC).", "PBEsol single points without a core hole and with each, in VASP, from a semilocal warm-up, 3 runs (160 atoms): 89 to 358 s each on 16 vCPUs (AMD EPYC, Intel Xeon).", "PBEsol single point without a core hole, in VASP, from a semilocal warm-up (160 atoms): 59 s on 16 vCPUs (Intel Xeon)."]}